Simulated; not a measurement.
{"formula": "AlOF", "space_group": "P2_1/c", "property": "elastic stiffness", "method": {"name": "r²SCAN, from the stresses under strains of about 1% with the atoms relaxed, at 0 K", "program": "dft", "known_error": "In our tests of r²SCAN on semiconductors and insulators without moments, the bulk modulus was typically 6% from the measured one (167 crystals), and the shear modulus 4%, mostly too high (57)."}, "notes": ["The constants are the independent ones, in Voigt's notation, with x along a and y in the plane of a and b.", "The first three moduli are a polycrystal's, as Hill's means of Reuss's and Voigt's bounds, and they give the sound speeds and the Debye temperature. The hydrostatic bulk modulus is a single crystal's, in the limit of zero pressure. The minimum conductivity is Cahill's estimate of what vibrations alone would carry in the same solid fully disordered, at high temperature, and isn't the crystal's.", "An elastically stable crystal can still have unstable vibrations.", "The remaining notes are on the crystal's structure and ground state.", "The gap in r²SCAN is typically 20 to 30% too narrow, by our tests."], "caution": "Some of these results are doubtful; see the notes after them.", "structure": {"cell": {"a": 4.751, "b": 4.591, "c": 5.987, "beta": 103.58}, "sites": [["Al", "4e", 0.2065, 0.1022, 0.1821], ["O", "4e", 0.0868, 0.1764, 0.8817], ["F", "4e", 0.4634, 0.666, 0.8085]], "relaxed_in": "r²SCAN", "starting_structure": "a calculated one from the Alexandria database"}, "values": {"bulk_modulus_GPa": 122, "shear_modulus_GPa": 58.2, "young_modulus_GPa": 151, "poisson_ratio": 0.29, "elastically_stable": true, "elastic_constants_GPa": {"C11": 231, "C12": 81.3, "C13": 123, "C22": 180, "C23": 100, "C33": 240, "C44": 40.2, "C55": 50.1, "C66": 115, "C15": 43.0, "C25": 38.8, "C35": 35.1, "C46": -2.3}, "density_g_per_cm3": 3.24, "hydrostatic_bulk_modulus_GPa": 103, "bulk_modulus_bounds_GPa": [103, 140], "shear_modulus_bounds_GPa": [52.3, 64.2], "universal_anisotropy_index": 1.5, "bulk_over_shear_modulus": 2.09, "young_moduli_along_x_y_z_GPa": [152, 123, 153], "linear_compressibilities_along_x_y_z_per_TPa": [3.17, 4.87, 1.63], "longitudinal_sound_speed_km_per_s": 7.84, "transverse_sound_speed_km_per_s": 4.24, "mean_sound_speed_km_per_s": 4.73, "debye_temperature_K": 641, "minimum_lattice_thermal_conductivity_W_per_m_K": 1.9}, "ground_state": {"method": "r²SCAN", "program": "dft", "energy_above_hull_meV_per_atom": 59, "magnetic_order": "none"}, "notes_on_the_results": {"notes": ["The crystal is so anisotropic that its polycrystal's bulk modulus, and what follows from that, is only a rough guide.", "The remaining notes are on the crystal's structure and ground state.", "Another structure of this formula, one from the Materials Project in space group Pnma, lies 25 meV per atom below the crystal."]}, "run_times": {"this_property": ["r²SCAN relaxation in a fixed cell for the elastic constants, 9 runs (12 atoms, 150 k-points): from 3 s (1 step) to 22 s (5 steps) on 16 vCPUs, summing to 95 s."]}}